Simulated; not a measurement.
{"material": "A free film of antipolar orthorhombic (Pbca) ZrO2 with (010) faces, 2 layers of cations thick, at its crystal's own lattice, bare", "series": ["A free film of ZrO2 with faces that come from the fluorite cube's {100}, 2 layers of cations thick, at its crystal's own lattice, bare. What changes is the phase and its face.", "A free film of antipolar orthorhombic (Pbca) ZrO2 with (010) faces, at its crystal's own lattice, bare. What changes is the thickness.", "A free film of a compound in the phase antipolar orthorhombic (Pbca) with (010) faces, 2 layers of cations thick, at its crystal's own lattice, bare. What changes is the compound."], "method": "Plane-wave PAW DFT in VASP 6.6.1, with static nuclei and a 600 eV cutoff, on a neutral periodic film of Zr8O16 with 14 Å of vacuum and a dipole correction. It was cut from the crystal's r²SCAN+rVV10 structure (indexed on a cell of 10.068, 5.263 and 5.085 Å at 90.0°, 90.0° and 90.0°), with a face of 5.085 × 10.068 Å at 90.0°. Energies are on a 2×1 k-mesh that is shifted off Γ. Levels are on a 2×2 one with Γ, which can miss a band's edge, and so are HSE06's energies, as differences from r²SCAN+rVV10's. One-shot HSE06 is HSE06's energy and levels on r²SCAN+rVV10's orbitals, without self-consistency. There is no vibrational energy, substrate or electrode. The learned potential PET-MAD, with an electrostatic term of ours, relaxed 1524 arrangements of a face on 5 cuts of the crystal, with the inside held, and then 119 whole films. It also relaxed 15 starts made from the forms that like films take at another thickness or strain, in a smaller cell or in a like compound. With steps from PET-MAD, r²SCAN+rVV10 relaxed 6 structures, and this is the lowest. The others ended +0.01, +0.01, +3.52, +4.40 and +4.40 eV from it. One that only DFT keeps may have little or no barrier against leaving its phase. No larger cell was searched, and no other phase unless this film or a like one fell into it. Every atom was free, with no symmetry. The other functionals' values are single points on that structure and on its crystal's. By our own marks, a film keeps its phase if at most a twentieth of its middle layers' bonds break, as few are new, and as vectors they lie within 0.35 Å of the crystal's on average. A bond that moves by over 1.2 Å counts as broken.", "known_errors": ["r²SCAN+rVV10's bare surface energies, as means over Wulff shapes, against 17 measured on oxides, nearly all by calorimetry on powders: 28% off on average (our mark is 25%), and 7 are too large in size; the changes between them are 79% off (mark 50%), and 37 of 49 go the right way. This missed our marks. The measurements disagree too: monoclinic ZrO2 has 3.45 J/m² by its heat of solution (Radha et al., 2009), and 1.93 by that of adsorbing water (Drazin and Castro, 2015).", "r²SCAN+rVV10's shifts of the outer atoms, against 18 from diffraction on TiO2, Al2O3, MgO and ZnO: 64% off on average (our mark is 40%), and 12 are too large in size; 16 of 18 have the right sign. This missed our marks.", "The crystals' ionisation energies in HSE06, one-shot or self-consistent, against 9 from photoemission on oxides and GaN: 7% off on average (our mark is 10%), and 3 are too large in size; the changes between them are 71% off (mark 50%), and 24 of 27 go the right way. This missed our marks.", "A search with twice the effort, from another seed, found a lower form, by over 0.02 J/m², in 0 of 40 bare films that keep their phase. The largest gain was 0.00 J/m², or 0% of their mean surface energy.", "The records give the forms so found, but a film with no such start may have missed as much.", "In PBEsol, Quantum ESPRESSO's energies for each area differ from VASP's by 1.1% on average, in 82 of our bare films.", "On average over the 319 of our bare ZrO2 films that had both, one-shot HSE06 differs from self-consistent HSE06 by 0.2% in the energy for each area, +0.05 eV (+0.6%) in the ionisation energy and +0.12 eV (+2.4%) in the gap."], "doubts": ["Some of these results are doubtful; see the notes after them."], "thickness_at_the_crystal's_density_nm": 0.53, "r²SCAN+rVV10_phase": "Of the 28 bonds that its middle has as cut, it has broken 0, and it has made 4 new. As vectors they lie 0.64 Å from the crystal's. The coordination there is 5.2. So it has left its phase, as it was cut.", "energies": {"about": "The film's energy over that of its crystal, for the area of its two faces, so it's their mean.", "excess_energy_J_per_m2": {"r²SCAN+rVV10": 1.527, "r²SCAN": 1.297, "PBEsol": 1.174, "LDA": 1.397, "one-shot HSE06": 1.136, "HSE06": 1.135, "spread_as_percent_of_the_main_value": 26}, "the_compound's_usual_phase": "monoclinic (P2₁/c)", "the_film's_energy_over_that_phase's_crystal_meV_per_cation": {"r²SCAN+rVV10": 1240.9, "r²SCAN": 1076.4, "PBEsol": 979.1, "LDA": 1142.4, "one-shot HSE06": 962.2, "HSE06": 962.2}, "its_own_crystal's_part_of_that_meV_per_cation": {"r²SCAN+rVV10": 21.0, "r²SCAN": 39.8, "PBEsol": 41.0, "LDA": 26.4, "one-shot HSE06": 54.5, "HSE06": 55.1}}, "r²SCAN+rVV10_stress": {"about": "The film's stress beyond its crystal's, as the mean of its two faces. It's positive where a face would shrink, and x is along the cell's first axis.", "excess_stress_N_per_m": {"xx": -1.54, "yy": -3.47, "xy": 0.0}}, "levels_eV": {"the_top's_vacuum_over_the_bottom's": {"r²SCAN+rVV10": 0.0, "r²SCAN": 0.0, "PBEsol": 0.0, "LDA": 0.0, "HSE06": 0.0}, "about_the_edges": "Against the vacuum beside each face. The film's own edges are its last filled and first empty levels, wherever in the film they lie.", "the_film's_own_edges": {"r²SCAN+rVV10": {"top": {"ionisation_energy": 8.19, "electron_affinity": 4.01}, "bottom": {"ionisation_energy": 8.19, "electron_affinity": 4.01}, "gap": 4.18}, "one-shot HSE06": {"top": {"ionisation_energy": 8.95, "electron_affinity": 3.6}, "bottom": {"ionisation_energy": 8.95, "electron_affinity": 3.6}, "gap": 5.34}, "HSE06": {"top": {"ionisation_energy": 8.95, "electron_affinity": 3.7}, "bottom": {"ionisation_energy": 8.95, "electron_affinity": 3.7}, "gap": 5.25}}}, "r²SCAN+rVV10_structure": {"about": "Coordinations are Hoppe's effective ones, with their weighted bond lengths. An anion's charge is Bader's, with its hydrogens'. A face's anions are those down to 1.2 Å under its outer layer of cations.", "space_group_within_0.05_A": "Pbcm", "its_cut_leaves_two_like_faces": true, "the_crystal": {"coordination": 6.8, "bond_A": 2.151, "bader_charge_e": 2.68, "anions": ["8 O on 3 cations at 2.12 Å, -1.33 e", "8 O on 4 cations at 2.19 Å, -1.35 e"]}, "layers_of_cations_from_the_top": {"coordination": [5.2, 5.2], "bond_A": [2.062, 2.062], "bader_charge_e": [2.58, 2.58]}, "spacings_between_them_A": [2.331], "their_changes_from_the_crystal's_percent": [-11.4], "each_face's_anions_and_any_foreign_ones_inside": {"top": ["4 O on 2 cations at 1.96 Å, -1.21 e", "4 O on 4 cations at 2.19 Å, -1.37 e"], "bottom": ["4 O on 2 cations at 1.96 Å, -1.21 e", "4 O on 4 cations at 2.19 Å, -1.37 e"]}, "cell_A": [[5.085, 0.0, 0.0], [0.0, 10.068, 0.0], [0.0, 0.0, 18.5]], "fractional_positions": {"O": "0.5170 0.0008 0.6221; 0.9840 0.5008 0.6221; 0.9841 0.2226 0.6220; 0.5171 0.7226 0.6220; 0.4604 0.2377 0.5230; 0.0409 0.9858 0.5230; 0.0408 0.7377 0.5230; 0.4602 0.4857 0.5230; 0.5409 0.9858 0.4770; 0.9602 0.4857 0.4770; 0.5408 0.7377 0.4770; 0.9604 0.2377 0.4770; 0.0169 0.0008 0.3779; 0.0172 0.7226 0.3779; 0.4840 0.5008 0.3779; 0.4841 0.2226 0.3779", "Zr": "0.7505 0.1117 0.5651; 0.7506 0.6117 0.5651; 0.3590 0.8617 0.5609; 0.1421 0.3617 0.5609; 0.8590 0.8617 0.4391; 0.6421 0.3617 0.4391; 0.2506 0.6117 0.4349; 0.2505 0.1117 0.4349"}}, "notes_on_the_results": {"doubts": ["This film has left the phase that it was cut from, so its values are those of what it became, and its energy for each area isn't that phase's surface energy. "]}, "run_times": ["a crystal's r²SCAN+rVV10 relaxation in VASP, with steps from PET-MAD, 10 runs (12 to 24 atoms): 274 to 1,537 s each on 16 vCPUs (AMD EPYC, Intel Xeon).", "a search of the faces with the learned potential PET-MAD, 6 runs (24 atoms): 91 to 293 s each on 16 vCPUs (AMD EPYC, Intel Xeon).", "a film's r²SCAN+rVV10 relaxation in VASP, with steps from PET-MAD, 6 runs (24 atoms): 212 to 1,396 s each on 16 vCPUs (AMD EPYC, Intel Xeon).", "relaxations with the learned potential PET-MAD, 3 runs (24 atoms): 40 to 64 s each on 8 vCPUs (AMD EPYC, Intel Xeon).", "a film's single points in VASP, in r²SCAN+rVV10, r²SCAN, PBEsol and the LDA, with Bader's charges by critic2 (24 atoms): 271 s on 16 vCPUs (AMD EPYC).", "a film's one-shot HSE06 single point in VASP, after one in r²SCAN+rVV10 (24 atoms): 212 s on 16 vCPUs (AMD EPYC).", "a film's HSE06 single point in VASP, after one in r²SCAN+rVV10 (24 atoms): 1,505 s on 16 vCPUs (Intel Xeon).", "a crystal's single points in VASP, in r²SCAN+rVV10, r²SCAN, PBEsol and the LDA, with Bader's charges by critic2 (24 atoms): 484 s on 8 vCPUs (AMD EPYC).", "a crystal's one-shot HSE06 single point in VASP, after one in r²SCAN+rVV10, 2 runs (24 atoms): 330 to 355 s each on 16 vCPUs (AMD EPYC).", "a crystal's HSE06 single point in VASP, after one in r²SCAN+rVV10, 3 runs (12 to 24 atoms): 1,148 to 4,534 s each on 32 vCPUs (AMD EPYC).", "a crystal's single points in VASP, in r²SCAN+rVV10, r²SCAN, PBEsol and the LDA, with Bader's charges by critic2, 2 runs (12 to 24 atoms): 179 to 523 s each on 16 vCPUs (AMD EPYC).", "a crystal's one-shot HSE06 single point in VASP, after one in r²SCAN+rVV10 (12 atoms): 197 s on 8 vCPUs (AMD EPYC).", "a crystal's r²SCAN+rVV10 relaxation in VASP, with steps from PET-MAD, 2 runs (12 atoms): 330 to 446 s each on 8 vCPUs (Intel Xeon)."]}